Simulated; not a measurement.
{"series": "Guests put into the same voids of amorphous Ir₄₅Ta₅₅, in which only the guest changes", "guest": "Pd", "host": "amorphous Ir₄₅Ta₅₅", "what": "One extra Pd atom, put in turn into each cell's roomiest void and the roomiest that lies 4.5 Å or more from that, and the lowest way that was found out of the place in which it comes to rest. That can be the site of a host atom, which it has pushed away. These are single hops, often uphill or with neighbours moving too, and not a path across the film.", "method": "Plane-wave PAW DFT in our DFT code, in neutral cells at the host's own lattice, with a Gaussian smearing of 0.1 eV and no vibrational terms. r²SCAN relaxed the atoms to about 0.025 eV/Å, and ran climbing-image elastic bands to 0.06, at the one k-point (¼, ¼, ¼) and without the program's default test that a top has only one unstable direction. Its energies are single points with a search for lower electronic states, on a shifted 2×2×2 mesh, with a smooth cutoff centred on 570 eV, and are extrapolated to no smearing. PBEsol and RPBE have the same structures, scaled to the host's volume in that functional, with no relaxation or search of their own, so a very low barrier can come out negative. They start from r²SCAN's state, or for a foreign guest from V to Ni afresh, with a moment on it.", "search": "The learned potential PET-MAD-S 1.6 let the guest fall, up to six times, to any lower state that it found within 2 Å or behind a barrier under 0.3 eV. It then pulled it in up to 16 directions until it rested in a well 2 Å or more away, and relaxed up to six of those paths. r²SCAN ran up to four of the lowest. From r²SCAN's start, another learned potential then made bands to up to 32 points around the guest, and r²SCAN ran up to three of the lowest. Where r²SCAN met a lower start, both searches proposed again from there, for up to six rounds in all. r²SCAN's lowest band from the last start that moves the guest 1.8 Å or more is given, with any that ends in a well preferred. In 3 of the voids a like guest's result pointed to a much lower path or site, so its path, or its whole structure with this guest in its place, was tried too, with more rounds from any lower start. ", "definitions": "The solution energy is the cell's with the guest, less the host's and that of an atom of the guest's element. Where the host relaxed to a lower state once the guest was taken out, that state is the reference (host_settled_by_eV). The barrier is the path's top over its start, and the top over the element is the sum of those two. Any settling of the glass along the path counts in its top and end. An element's reference is its crystal, relaxed in each functional: face-centred cubic Pd (μB an atom: 0.4 in r²SCAN, 0.2 in PBEsol, 0.4 in RPBE, though the real metal is no magnet). A rate is (kT/h) exp(−barrier/kT), with that prefactor assumed, for a guest that is already at the start. It ignores the hop back, and so is no rate of diffusion. Neighbours lie within 0.45 Å of the sum of the two covalent radii. Charges and volumes are Bader's, and are null where the program warned of unstable basins at or beside the guest, and for Be, whose charges proved erratic. Moments are Hirshfeld's, and in a host that is otherwise no magnet a small one on the cell alone may be an artefact. atoms_near lists those within 3.6 Å of the guest, by their x, y and z from it in Å. band is at the one k-point, and gives each image's distance of the guest from its start in Å, and its energy in eV. Of the other bands, an unfinished one was usually stopped as too high, so its top is no saddle, and one to no well ends under 0.05 eV below its top. band's_warnings are the program's own codes. estimated_change_at_a_relaxed_volume_eV comes from the pressures and the bulk modulus, and isn't included in any value.", "lab_check": "This missed its check. In 16 scored cases in glasses of metals alone, the main method's mean barrier was on average 48% from the measured activation energy of diffusion (Hahn et al., 1987; Dörner and Mehrer, 1991; Sharma et al., 1994; Faupel et al., 2003; Rigoni et al., 2024), and too low in all, where our mark was 20%. So these single hops' barriers and rates shouldn't be taken for those of long-range diffusion. Changes between guests in one glass were off by a mean of 0.18 eV, or 65% of their measured size, and 8 of the 8 over 0.3 eV had the right sign. Ag's mean barrier in CuZr was 32% over a doubtful measurement that we had set aside beforehand. No solution energy was checked.", "known_errors": "Sites differ, so in nitrides and carbides a case's mean solution energy has a standard error of about 0.24 eV (34% of its typical size), and its mean barrier one of 0.23 eV (18%). In other hosts those are 0.16 eV (26%) and 0.18 eV (16%). A missed path leaves a barrier too high, and a missed site leaves a solution energy too high and usually its barrier too low. A settling of the glass that no run exposed counts as binding, and leaves a solution energy too low. The later rounds of the search lowered the first round's top by over 0.1 eV in 161 of 791 voids. In 5% of hops the motion across the top is chiefly the host's, so the barrier of the guest's own step may differ. In 15 cases, a search twice as hard from another seed moved 90 solution energies by a mean of 0.24 eV (31% of their mean size): 22 down and 14 up by over 0.1 eV, and at worst by 2.0. It moved 88 barriers by a mean of 0.29 eV (22% of their mean size): 22 down and 24 up by over 0.1 eV, and at worst by 2.5. It moved those 15 cases' mean barriers by a mean of 0.16 eV (12% of their mean size). Going from the one k-point to the mesh moved 1309 barriers of voids and vacancies by a mean of 0.05 eV (5% of their mean size), and a 3×3×3 mesh then moved 16 voids' barriers by a mean of 0.02 eV (1% of their mean size). VASP's r²SCAN, on the same structures, differed from 23 barriers by a mean of 0.005 eV (0.5% of their mean size). The test of a top's order left 13 voids' barriers unchanged, 12 of them in metallic glasses. Three more, in trial cells of nitrides, gave no comparison, as the repeat found a lower start. No larger cell was tried.", "the_host": {"cells": "3 periodic cells with no surface, chosen from four or five for a low energy and no strong Bragg peak, though so small a cell can be partly ordered or demixed. Learned potentials quenched them from the melt (NEP89, under 1 GPa, at about 40 and 100 K/ps; PET-MAD-S 1.6 at about 70 K/ps). The learned PET-MAD-S 1.6 annealed each briefly and kept whichever of 630 or more local disturbances, swaps of unlike atoms among them, lowered it, and r²SCAN relaxed it to about zero stress. Such a glass can still settle further, and a deposited film can be more porous, less pure or crystalline.", "atoms_in_a_cell": {"Ir": 45, "Ta": 55}, "in_r²SCAN_without_spin": {"density_g_cm3": 18.39, "one_cell's_rough_bulk_modulus_GPa": 260, "states_at_the_Fermi_level_per_eV_and_atom": 0.63, "mean_Bader_charges_e": {"Ir": -1.43, "Ta": 1.17}}}, "over_the_voids": {"solution_energy_eV": {"count": 6, "mean": {"r²SCAN": -0.02, "PBEsol": -0.3, "RPBE": -0.12}, "r²SCAN's_range": [-0.74, 0.49], "r²SCAN's_standard_error": 0.21, "methods'_agreement_beyond_0.05_eV": {"on_each_member's_sign": {"agree": 4, "disagree": 1, "too_close_to_tell": 1}, "on_each_pair's_order": {"agree": 13, "disagree": 1, "too_close_to_tell": 1}}}, "barrier_eV": {"count": 6, "mean": {"PBEsol": 1.71, "RPBE": 1.56}, "r²SCAN's_range": [0.59], "r²SCAN's_standard_error": 0.33, "methods'_agreement_beyond_0.05_eV": {"on_each_member's_sign": {"agree": 6, "disagree": 0}, "on_each_pair's_order": {"agree": 13, "disagree": 1, "too_close_to_tell": 1}}}, "top_over_the_element_eV": {"count": 6, "mean": {"PBEsol": 1.41, "RPBE": 1.45}, "r²SCAN's_range": [0.77], "r²SCAN's_standard_error": 0.23, "methods'_agreement_beyond_0.05_eV": {"on_each_member's_sign": {"agree": 6, "disagree": 0}, "on_each_pair's_order": {"agree": 14, "disagree": 0, "too_close_to_tell": 1}}}}, "voids": [{"cell": 1, "took_the_site_of_a_host_atom": "Ir", "solution_energy_eV": {"r²SCAN": 0.48, "PBEsol": 0.32, "RPBE": 0.43}, "barrier_eV": {"r²SCAN": 0.88, "PBEsol": 0.82, "RPBE": 0.82}, "top_over_the_element_eV": {"r²SCAN": 1.36, "PBEsol": 1.14, "RPBE": 1.25}, "end_over_start_eV": {"r²SCAN": 0.23, "PBEsol": 0.06, "RPBE": 0.23}, "log10_of_the_hop's_rate_per_s": {"100 °C": {"r²SCAN": 1.0, "PBEsol": 1.8, "RPBE": 1.8, "spread": 0.8}, "400 °C": {"r²SCAN": 6.6, "PBEsol": 7.0, "RPBE": 7.0, "spread": 0.4}}, "in_r²SCAN": {"start's_distance_from_the_void_Å": 1.3, "at_the_start": {"neighbours": {"Ir": {"count": 2, "shortest_Å": 2.65, "mean_Å": 2.92}, "Ta": {"count": 10, "shortest_Å": 2.49, "mean_Å": 2.94}}, "charge_e": -1.06, "volume_Å³": 18.4, "moment_μB": 0.0, "atoms_near": "Ta 0.04 -0.08 2.49; Ta -0.50 -1.76 -1.90; Ir -0.50 1.86 -1.83; Ta 1.79 0.36 -2.08; Ta 2.63 0.58 1.00; Ta -1.04 2.64 0.79; Ta -2.53 0.02 -1.58; Ta -2.04 -2.15 0.63; Ta 0.71 -3.01 0.47; Ir 2.61 -1.68 -0.74; Ta 1.60 2.81 -0.33; Ta -3.06 0.57 1.17"}, "host_atoms_displaced_over_1_Å_at_the_start": {"Ir": 1}, "rise_in_the_cell's_pressure_on_insertion_GPa": 2.12, "estimated_change_at_a_relaxed_volume_eV": {"solution_energy": -0.09, "barrier": -0.02}, "at_the_top": {"neighbours": {"Ir": {"count": 3, "shortest_Å": 2.49, "mean_Å": 2.6}, "Ta": {"count": 6, "shortest_Å": 2.53, "mean_Å": 2.72}}, "charge_e": -0.99, "volume_Å³": 16.4, "moment_μB": 0.0, "atoms_near": "Ir -2.04 1.27 -0.65; Ta -1.29 0.75 2.05; Ta 1.81 1.18 1.33; Ir 1.77 -1.58 -0.95; Ta 0.59 0.66 -2.42; Ta -0.47 -2.54 0.27; Ir 1.04 -1.33 2.19; Ta -1.79 -1.24 -2.02; Ta 0.27 3.07 -0.35"}, "moving_most_across_the_top": "Ta, 2.5 Å from the guest", "at_the_end": {"neighbours": {"Ir": {"count": 4, "shortest_Å": 2.59, "mean_Å": 2.75}, "Ta": {"count": 6, "shortest_Å": 2.63, "mean_Å": 2.84}}, "charge_e": -0.73, "volume_Å³": 17.2, "moment_μB": 0.0}, "jump_Å": 2.15, "neighbours_left_behind": 5, "other_atoms_that_moved_over_1_Å": ["Ir 2.0", "Ta 2.0"], "band": [[0.0, 0.0], [0.4, 0.34], [0.9, 0.62], [1.2, 0.8], [1.4, 0.93], [1.8, 0.62], [2.1, 0.24]], "other_bands'_tops_eV": ["0.93", "1.17 (unfinished)", "2.75 (unfinished)"], "moved_with_spin": false, "rise_in_the_cell's_pressure_from_start_to_top_GPa": 0.21}}, {"cell": 1, "solution_energy_eV": {"r²SCAN": -0.04, "PBEsol": -0.2, "RPBE": -0.03}, "barrier_eV": {"r²SCAN": 1.66, "PBEsol": 1.75, "RPBE": 1.57}, "top_over_the_element_eV": {"r²SCAN": 1.63, "PBEsol": 1.55, "RPBE": 1.54}, "end_over_start_eV": {"r²SCAN": 0.48, "PBEsol": 0.65, "RPBE": 0.54}, "log10_of_the_hop's_rate_per_s": {"100 °C": {"r²SCAN": -9.6, "PBEsol": -10.8, "RPBE": -8.3, "spread": 2.5}, "400 °C": {"r²SCAN": 0.7, "PBEsol": 0.0, "RPBE": 1.4, "spread": 1.4}}, "in_r²SCAN": {"start's_distance_from_the_void_Å": 1.1, "at_the_start": {"neighbours": {"Ir": {"count": 5, "shortest_Å": 2.76, "mean_Å": 2.98}, "Ta": {"count": 7, "shortest_Å": 2.49, "mean_Å": 2.74}}, "charge_e": -0.96, "volume_Å³": 16.6, "moment_μB": 0.0}, "host_atoms_displaced_over_1_Å_at_the_start": {}, "rise_in_the_cell's_pressure_on_insertion_GPa": 1.8, "estimated_change_at_a_relaxed_volume_eV": {"solution_energy": -0.07, "barrier": -0.09}, "at_the_top": {"neighbours": {"Ir": {"count": 3, "shortest_Å": 2.65, "mean_Å": 2.81}, "Ta": {"count": 7, "shortest_Å": 2.51, "mean_Å": 2.78}}, "charge_e": -1.05, "volume_Å³": 17.6, "moment_μB": 0.0}, "moving_most_across_the_top": "Ta, 2.5 Å from the guest", "at_the_end": {"neighbours": {"Ir": {"count": 3, "shortest_Å": 2.7, "mean_Å": 2.75}, "Ta": {"count": 7, "shortest_Å": 2.57, "mean_Å": 2.8}}, "charge_e": -0.95, "volume_Å³": 17.7, "moment_μB": 0.0}, "jump_Å": 2.54, "neighbours_left_behind": 6, "other_atoms_that_moved_over_1_Å": ["Ta 1.7", "Ir 1.5", "Ta 1.0"], "band": [[0.0, 0.0], [0.5, 0.31], [1.1, 0.91], [1.7, 0.97], [2.1, 1.02], [2.5, 1.34], [2.5, 1.59], [2.5, 1.05], [2.6, 0.71], [2.6, 0.58], [2.5, 0.42]], "other_bands'_tops_eV": ["1.86", "1.85 (unfinished)", "1.86 (unfinished)", "1.94 (unfinished)", "2.38 (unfinished)"], "moved_with_spin": false, "rise_in_the_cell's_pressure_from_start_to_top_GPa": 0.94}}, {"cell": 2, "solution_energy_eV": {"r²SCAN": -0.74, "PBEsol": -1.01, "RPBE": -0.77}, "barrier_eV": {"r²SCAN": 2.26, "PBEsol": 2.48, "RPBE": 2.15}, "top_over_the_element_eV": {"r²SCAN": 1.52, "PBEsol": 1.47, "RPBE": 1.38}, "end_over_start_eV": {"r²SCAN": 1.78, "PBEsol": 2.01, "RPBE": 1.76}, "log10_of_the_hop's_rate_per_s": {"100 °C": {"r²SCAN": -17.7, "PBEsol": -20.6, "RPBE": -16.1, "spread": 4.5}, "400 °C": {"r²SCAN": -3.8, "PBEsol": -5.4, "RPBE": -2.9, "spread": 2.5}}, "in_r²SCAN": {"start's_distance_from_the_void_Å": 0.3, "at_the_start": {"neighbours": {"Ir": {"count": 5, "shortest_Å": 2.56, "mean_Å": 2.69}, "Ta": {"count": 6, "shortest_Å": 2.55, "mean_Å": 2.83}}, "charge_e": -0.68, "volume_Å³": 16.0, "moment_μB": 0.0, "atoms_near": "Ta -0.42 -0.71 -2.41; Ir 1.51 2.06 0.07; Ir 2.50 -0.51 0.71; Ta -2.16 0.41 1.49; Ir -0.34 -1.30 2.33; Ir -1.66 -2.16 -0.07; Ta -0.87 2.46 -0.99; Ir -2.65 0.32 -0.98; Ta 0.94 -2.70 0.56; Ta 2.29 0.31 -1.88; Ta 0.90 0.98 2.76"}, "host_atoms_displaced_over_1_Å_at_the_start": {}, "rise_in_the_cell's_pressure_on_insertion_GPa": 1.69, "estimated_change_at_a_relaxed_volume_eV": {"solution_energy": -0.04, "barrier": -0.08}, "at_the_top": {"neighbours": {"Ir": {"count": 4, "shortest_Å": 2.45, "mean_Å": 2.78}, "Ta": {"count": 5, "shortest_Å": 2.43, "mean_Å": 2.75}}, "charge_e": -0.68, "volume_Å³": 16.7, "moment_μB": 0.0}, "moving_most_across_the_top": "the guest", "at_the_end": {"neighbours": {"Ir": {"count": 4, "shortest_Å": 2.52, "mean_Å": 2.73}, "Ta": {"count": 5, "shortest_Å": 2.53, "mean_Å": 2.61}}, "charge_e": -0.92, "volume_Å³": 16.4, "moment_μB": 0.0}, "jump_Å": 2.71, "neighbours_left_behind": 7, "other_atoms_that_moved_over_1_Å": ["Ta 1.0"], "band": [[0.0, 0.0], [0.0, 0.06], [0.1, 0.02], [0.2, 0.19], [0.5, 1.12], [1.1, 2.03], [1.8, 2.32], [2.4, 1.97], [2.7, 1.67]], "other_bands'_tops_eV": ["2.73", "2.76", "2.30 (to no well)", "2.89 (unfinished)", "2.92 (unfinished)"], "proposed_paths_that_gave_no_band": 2, "moved_with_spin": false, "rise_in_the_cell's_pressure_from_start_to_top_GPa": 1.01}}, {"cell": 2, "took_the_site_of_a_host_atom": "Ir", "solution_energy_eV": {"r²SCAN": 0.49, "PBEsol": 0.3, "RPBE": 0.32}, "barrier_eV": {"r²SCAN": 1.73, "RPBE": 1.65}, "top_over_the_element_eV": {"r²SCAN": 2.22, "PBEsol": 1.93, "RPBE": 1.97}, "end_over_start_eV": {"r²SCAN": 1.61, "PBEsol": 1.59, "RPBE": 1.59}, "log10_of_the_hop's_rate_per_s": {"100 °C": {"r²SCAN": -10.5, "PBEsol": -9.2, "RPBE": -9.4, "spread": 1.3}, "400 °C": {"r²SCAN": 0.2, "PBEsol": 0.9, "RPBE": 0.8, "spread": 0.7}}, "in_r²SCAN": {"start's_distance_from_the_void_Å": 1.8, "at_the_start": {"neighbours": {"Ir": {"count": 5, "shortest_Å": 2.69, "mean_Å": 2.9}, "Ta": {"count": 7, "shortest_Å": 2.69, "mean_Å": 2.9}}, "charge_e": -0.71, "volume_Å³": 16.9, "moment_μB": 0.0, "atoms_near": "Ta -2.42 -1.05 -0.51; Ir 0.74 -0.17 2.58; Ta 0.96 2.15 -1.31; Ta 1.97 -1.79 0.67; Ta 1.56 -0.76 -2.16; Ir -0.94 -0.75 -2.58; Ta -2.05 1.96 -0.26; Ir -0.17 -2.87 -0.68; Ir 2.91 0.55 -0.09; Ir -2.29 -0.06 2.05; Ta 1.75 2.16 1.60; Ta -1.21 -2.55 1.75; Ir -1.17 1.89 -2.80; Ta -1.02 1.98 2.81"}, "host_atoms_displaced_over_1_Å_at_the_start": {"Ir": 2, "Ta": 2}, "rise_in_the_cell's_pressure_on_insertion_GPa": 2.58, "estimated_change_at_a_relaxed_volume_eV": {"solution_energy": -0.11, "barrier": -0.05}, "at_the_top": {"neighbours": {"Ir": {"count": 3, "shortest_Å": 2.7, "mean_Å": 2.78}, "Ta": {"count": 7, "shortest_Å": 2.64, "mean_Å": 2.93}}, "charge_e": -0.64, "volume_Å³": 18.1, "moment_μB": 0.0}, "moving_most_across_the_top": "the guest", "at_the_end": {"neighbours": {"Ir": {"count": 3, "shortest_Å": 2.83, "mean_Å": 2.88}, "Ta": {"count": 7, "shortest_Å": 2.61, "mean_Å": 2.85}}, "charge_e": -0.75, "volume_Å³": 18.5, "moment_μB": 0.0}, "jump_Å": 2.28, "neighbours_left_behind": 7, "other_atoms_that_moved_over_1_Å": ["Ir 2.7", "Ta 1.6", "Ir 1.3"], "band": [[0.0, 0.0], [0.0, 0.0], [0.2, 0.08], [0.5, 0.11], [0.7, 0.49], [1.0, 1.08], [1.6, 1.59], [2.0, 1.78], [2.2, 1.72], [2.3, 1.67]], "other_bands'_tops_eV": ["3.00", "3.49", "3.19 (unfinished)", "3.39 (unfinished)", "4.02 (unfinished)", "4.06 (unfinished)"], "proposed_paths_that_gave_no_band": 1, "moved_with_spin": false, "rise_in_the_cell's_pressure_from_start_to_top_GPa": 0.45}}, {"cell": 3, "solution_energy_eV": {"r²SCAN": 0.18, "PBEsol": -0.26, "RPBE": 0.03}, "barrier_eV": {"r²SCAN": 0.59, "PBEsol": 0.79, "RPBE": 0.59}, "top_over_the_element_eV": {"r²SCAN": 0.77, "PBEsol": 0.53, "RPBE": 0.62}, "end_over_start_eV": {"r²SCAN": -0.56, "PBEsol": -0.44, "RPBE": -0.47}, "log10_of_the_hop's_rate_per_s": {"100 °C": {"r²SCAN": 4.9, "PBEsol": 2.2, "RPBE": 4.9, "spread": 2.7}, "400 °C": {"r²SCAN": 8.7, "PBEsol": 7.2, "RPBE": 8.7, "spread": 1.5}}, "in_r²SCAN": {"start's_distance_from_the_void_Å": 1.6, "at_the_start": {"neighbours": {"Ir": {"count": 5, "shortest_Å": 2.73, "mean_Å": 2.87}, "Ta": {"count": 7, "shortest_Å": 2.59, "mean_Å": 2.92}}, "charge_e": -0.69, "volume_Å³": 17.0, "moment_μB": 0.0, "atoms_near": "Ta 1.86 1.56 -0.89; Ta -0.15 -0.59 2.56; Ir -1.89 -1.81 0.79; Ta -2.46 0.00 -1.31; Ir -0.14 1.23 -2.51; Ir -2.34 0.87 1.30; Ir 1.48 -1.02 -2.17; Ta 2.72 -1.01 0.30; Ta -0.76 -2.52 -1.59; Ta -1.33 2.76 -0.77; Ir 0.33 2.85 1.33; Ta 2.13 1.12 2.25; Ta 0.34 -3.31 1.22"}, "host_atoms_displaced_over_1_Å_at_the_start": {"Ir": 2, "Ta": 1}, "rise_in_the_cell's_pressure_on_insertion_GPa": 1.69, "estimated_change_at_a_relaxed_volume_eV": {"solution_energy": -0.05, "barrier": -0.05}, "at_the_top": {"neighbours": {"Ir": {"count": 4, "shortest_Å": 2.7, "mean_Å": 2.79}, "Ta": {"count": 5, "shortest_Å": 2.61, "mean_Å": 2.77}}, "charge_e": -0.68, "volume_Å³": 17.4, "moment_μB": 0.0, "atoms_near": "Ta -1.17 0.96 2.13; Ir 0.19 -0.73 -2.59; Ta 0.66 2.64 -0.16; Ta -2.08 -1.41 -1.11; Ta 2.63 0.40 0.70; Ir 0.89 -0.59 2.56; Ir 1.76 -2.20 0.26; Ir -1.20 1.81 -1.85; Ta -0.89 -2.31 1.70; Ir -3.01 -0.66 1.33; Ta 2.75 -0.98 -2.01"}, "moving_most_across_the_top": "Ta, 2.6 Å from the guest", "at_the_end": {"neighbours": {"Ir": {"count": 4, "shortest_Å": 2.61, "mean_Å": 2.79}, "Ta": {"count": 6, "shortest_Å": 2.7, "mean_Å": 2.82}}, "charge_e": -0.76, "volume_Å³": 17.2, "moment_μB": 0.0}, "jump_Å": 2.41, "neighbours_left_behind": 6, "other_atoms_that_moved_over_1_Å": ["Ta 2.2", "Ir 2.0", "Ir 1.7", "Ta 1.3", "Ta 1.2", "Ta 1.2", "Ta 1.0"], "band": [[0.0, 0.0], [0.2, -0.03], [0.6, 0.33], [1.2, 0.53], [1.6, 0.58], [2.2, 0.12], [2.4, -0.44]], "band's_warnings": ["neb_end_point"], "other_bands'_tops_eV": ["0.58", "1.25", "1.90", "1.94 (unfinished)", "2.03 (unfinished)"], "moved_with_spin": false, "rise_in_the_cell's_pressure_from_start_to_top_GPa": 0.66}}, {"cell": 3, "took_the_site_of_a_host_atom": "Ir", "solution_energy_eV": {"r²SCAN": -0.48, "PBEsol": -0.94, "RPBE": -0.68}, "barrier_eV": {"PBEsol": 2.77, "RPBE": 2.59}, "top_over_the_element_eV": {"PBEsol": 1.83, "RPBE": 1.92}, "end_over_start_eV": {"PBEsol": 0.36, "RPBE": 0.47}, "log10_of_the_hop's_rate_per_s": {"100 °C": {"r²SCAN": -23.9, "PBEsol": -24.6, "RPBE": -22.1, "spread": 2.5}, "400 °C": {"r²SCAN": -7.3, "PBEsol": -7.6, "RPBE": -6.3, "spread": 1.3}}, "in_r²SCAN": {"start's_distance_from_the_void_Å": 1.3, "at_the_start": {"neighbours": {"Ir": {"count": 5, "shortest_Å": 2.89, "mean_Å": 2.99}, "Ta": {"count": 8, "shortest_Å": 2.74, "mean_Å": 3.1}}, "charge_e": -0.59, "volume_Å³": 18.6, "moment_μB": 0.0}, "host_atoms_displaced_over_1_Å_at_the_start": {"Ir": 4, "Ta": 2}, "rise_in_the_cell's_pressure_on_insertion_GPa": 1.33, "estimated_change_at_a_relaxed_volume_eV": {"solution_energy": -0.03, "barrier": -0.12}, "at_the_top": {"neighbours": {"Ir": {"count": 4, "shortest_Å": 2.51, "mean_Å": 2.77}, "Ta": {"count": 4, "shortest_Å": 2.49, "mean_Å": 2.65}}, "charge_e": -0.73, "volume_Å³": 17.7, "moment_μB": 0.0, "atoms_near": "Ta 0.29 -0.29 2.45; Ir -1.67 1.77 -0.64; Ir 2.43 -0.71 -0.24; Ta -1.07 -0.35 -2.40; Ta 0.46 -2.60 -0.45; Ta 0.61 2.63 0.65; Ir -1.54 -2.01 1.26; Ir 2.44 1.14 1.69; Ta -1.97 2.08 2.15"}, "moving_most_across_the_top": "the guest", "at_the_end": {"neighbours": {"Ir": {"count": 5, "shortest_Å": 2.63, "mean_Å": 2.78}, "Ta": {"count": 7, "shortest_Å": 2.71, "mean_Å": 2.94}}, "charge_e": -0.7, "volume_Å³": 16.6, "moment_μB": 0.0}, "jump_Å": 2.85, "neighbours_left_behind": 8, "other_atoms_that_moved_over_1_Å": ["Ir 3.1"], "band": [[0.0, 0.0], [0.6, 1.4], [0.8, 1.74], [0.9, 1.43], [1.1, 1.09], [1.2, 2.01], [1.7, 2.82], [2.9, 0.84], [2.9, 0.74], [2.9, 0.87], [2.9, 0.47]], "other_bands'_tops_eV": ["3.17 (unfinished)", "3.17 (unfinished)", "3.57 (unfinished)", "4.28 (unfinished)", "7.04 (unfinished)"], "moved_with_spin": false, "rise_in_the_cell's_pressure_from_start_to_top_GPa": 1.43}}], "run_times": ["a search for paths on the learned potential PET-MAD-S 1.6 (101 atoms): 8,565 s on 16 vCPUs (AMD EPYC).", "r²SCAN relaxations and elastic bands in our DFT code, for a guest in a void, 17 runs (101 atoms): 23 to 287 s each on one H100.", "searches for saddles and their ends with a learned potential, and not DFT, 7 runs (101 atoms): 26 to 172 s each on one shared H100.", "searches for lower electronic states, and single points in r²SCAN, PBEsol and RPBE, in our DFT code, 7 runs (100 to 101 atoms): 60 to 196 s each on one H100.", "a search for paths on the learned potential PET-MAD-S 1.6 (101 atoms): 1,662 s on 4 vCPUs (AMD EPYC).", "r²SCAN relaxation of an element's crystal in our DFT code (1 atoms): 12 s on 8 vCPUs (AMD EPYC).", "PBEsol relaxation of an element's crystal in our DFT code (1 atoms): 15 s on 8 vCPUs (AMD EPYC).", "RPBE relaxation of an element's crystal in our DFT code (1 atoms): 11 s on 8 vCPUs (AMD EPYC).", "searches for lower electronic states, and single points in r²SCAN, PBEsol and RPBE, in our DFT code, 2 runs (100 atoms): 58 to 59 s each on one H200."]}